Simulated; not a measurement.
{"series": "Ti(Cp)* (Cp is cyclopentadienyl, C5H5), on the clean faces of conductors", "what_changes": "the face", "about": "These values are gathered from the members' own records, and the series may have further members that aren't given here. A pair of members is compared in the methods that have both. The methods disagree on it if two put it in opposite orders, each by more than any stated margin, and it's otherwise too close to tell if one is within that margin. Signs are counted likewise. A percentage is null where the mean size is within the margin. Agreement between methods doesn't show that they're right.", "quantities": [{"quantity": "the energy of Ti(solid) + 5 CH4(g) → Ti(Cp)* + 7.5 H2(g), in eV", "methods_and_checks": ["Plane-wave PAW DFT. rev-vdW-DF2 made the structures and vibrations, from starts that learned potentials proposed, and r²SCAN+rVV10, optB88-vdW and RPBE are single points on those structures. optB88-vdW is close kin to rev-vdW-DF2, so their agreement shows little, and RPBE has no dispersion, so it binds large fragments too weakly. A star marks what is adsorbed. Each fragment is alone in its cell on a clean face, where a film that grows is crowded and rough. Energies are electronic, with no zero-point energy unless they say so. Against 9 binding energies of H, O and small molecules on Ru, Rh and Ir, derived from measurements, the mean absolute error was 0.33 eV (29% of the mean size) in rev-vdW-DF2, 0.49 (43%) in r²SCAN+rVV10, 0.33 (29%) in optB88-vdW and 0.29 (25%) in RPBE. In rev-vdW-DF2, all of them were too strong. RPBE's error is mostly that of NH₃ and two alkanes, which it binds too weakly or not at all. In rev-vdW-DF2, 7 differences between them of over 0.2 eV (0.61 on average) were 25% off, and 100% had the right sign. So rev-vdW-DF2 missed our pass mark (0.2 eV and 25%, with differences under 50% off and 85% right in sign). Trends between faces are barely tested. No measured case had a halogen, a precursor or a large ligand, or was on Mo or a compound. In all 26 whole reactions that were checked against tabulated enthalpies (of metal halides, carbonyls and RuO₄), all four methods put the way from the gaseous precursor to the film too far uphill, by a mean 1.6 to 1.9 eV a molecule (47% to 57% of the mean size). Their spread doesn't show this error, and how it's shared among the steps is unknown."], "members": [{"member": "Al₃Ti(110)", "rev-vdW-DF2": 3.97, "r²SCAN+rVV10": 4.3, "optB88-vdW": 3.93, "RPBE": 4.99}, {"member": "C49-TiSi₂(021)", "rev-vdW-DF2": 2.84, "r²SCAN+rVV10": 3.34, "optB88-vdW": 2.84, "RPBE": 4.14}, {"member": "C54-TiSi₂(111)", "rev-vdW-DF2": 3.11, "r²SCAN+rVV10": 3.68, "optB88-vdW": 3.07, "RPBE": 4.35}, {"member": "C54-TiSi₂(131)", "rev-vdW-DF2": 3.44, "r²SCAN+rVV10": 3.88, "optB88-vdW": 3.39, "RPBE": 4.79}, {"member": "TiN(100)", "rev-vdW-DF2": 5.22, "r²SCAN+rVV10": 5.63, "optB88-vdW": 5.07, "RPBE": 6.37}, {"member": "TiSi(210)", "rev-vdW-DF2": 4.21, "r²SCAN+rVV10": 4.66, "optB88-vdW": 4.19, "RPBE": 5.5}, {"member": "Ti₅Si₃(0001)", "note": "It has no spin in r²SCAN+rVV10, which would make the slab a stronger magnet. Its energy includes rev-vdW-DF2's change with spin less the clean slab's, of -0.05 eV.", "rev-vdW-DF2": 3.22, "r²SCAN+rVV10": 3.8, "optB88-vdW": 3.19, "RPBE": 4.41}, {"member": "γ-TiAl(110)", "note": "It has a moment, but r²SCAN+rVV10 would make the whole slab a magnet. So that method ran without spin, and its energy includes rev-vdW-DF2's change with spin, of -0.03 eV.", "rev-vdW-DF2": 3.79, "r²SCAN+rVV10": 4.36, "optB88-vdW": 3.73, "RPBE": 4.85}], "agreement": {"margin": 0.05, "all methods but RPBE": {"on_each_member's_sign": {"agree": 8, "disagree": 0}, "on_each_pair's_order": {"agree": 27, "disagree": 1}}, "all methods": {"on_each_member's_sign": {"agree": 8, "disagree": 0}, "on_each_pair's_order": {"agree": 27, "disagree": 1}}, "r²SCAN+rVV10 against rev-vdW-DF2": {"on_each_member's_sign": {"agree": 8, "disagree": 0}, "on_each_pair's_order": {"agree": 27, "disagree": 1}, "mean_difference": 0.481, "mean_absolute_difference_as_percent_of_the_mean_size": 12.9, "mean_absolute_difference_in_changes_between_members_as_percent_of_their_mean_size": 12.1}, "optB88-vdW against rev-vdW-DF2": {"on_each_member's_sign": {"agree": 8, "disagree": 0}, "on_each_pair's_order": {"agree": 28, "disagree": 0}, "mean_difference": -0.0487, "mean_absolute_difference_as_percent_of_the_mean_size": 1.3, "mean_absolute_difference_in_changes_between_members_as_percent_of_their_mean_size": 5.3}, "RPBE against rev-vdW-DF2": {"on_each_member's_sign": {"agree": 8, "disagree": 0}, "on_each_pair's_order": {"agree": 28, "disagree": 0}, "mean_difference": 1.2, "mean_absolute_difference_as_percent_of_the_mean_size": 32.2, "mean_absolute_difference_in_changes_between_members_as_percent_of_their_mean_size": 16.1}}}]}